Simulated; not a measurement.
{"formula": "La2MgRuO6", "space_group": "R-3", "property": "refractive index and optical absorption", "method": {"name": "r²SCAN by independent particles, moved to HSE06's gap, without excitons, local fields, phonons or spin–orbit coupling", "program": "dft", "known_error": "We have no test on magnets, and in our tests on 54 other crystals with direct gaps over 1.2 eV, it missed the refractive index measured below the gap by 3% on average."}, "notes": ["The onsets share the error of HSE06's gap. In our one test on a magnet of a 4d or 5d metal HSE06's gap was about 2 eV wider than the measured one, and in 44 magnetic insulators of 3d metals it missed by 0.7 eV on average.", "Coordinates of k are in the reciprocal axes of the conventional cell.", "The remaining notes are on the crystal's structure and ground state.", "r²SCAN can choose the wrong magnetic order, or give one to a crystal that really has none."], "caution": "Some of these results are doubtful; see the notes after them.", "structure": {"cell": {"a": 5.667, "c": 13.215}, "sites": [["La", "6c", 0, 0, 0.2521], ["Mg", "3a", 0, 0, 0], ["Ru", "3b", 0, 0, 0.5], ["O", "18f", 0.0034, 0.4265, 0.2484]], "relaxed_in": "r²SCAN", "starting_structure": "a calculated one, made by putting other elements into a structure from the Materials Project or the Crystallography Open Database and relaxing it with the learned potential PET-OMat"}, "values": {"refractive_index_at_long_wavelengths": 2.37, "electronic_permittivity": 5.6, "refractive_index_at_589_nm": 4.34, "refractive_index_at_589_nm_by_polarisation": {"across c": 4.18, "along c": 4.64}, "birefringence_at_long_wavelengths": 0.023, "birefringence_at_589_nm": 0.458, "abbe_number": null, "onset_of_direct_absorption_at_1_per_μm_eV": 2.09, "onset_above_band_gap_eV": 0.19, "onset_of_direct_absorption_at_10_per_μm_eV": 2.09, "direct_absorption_at_589_nm_per_μm": 22, "efficiency_of_an_ideal_solar_cell_0.5_μm_thick_by_direct_absorption_percent": 9.3}, "ground_state": {"method": "r²SCAN", "program": "dft", "energy_above_hull_meV_per_atom": 7, "magnetic_order": "ferromagnetic"}, "notes_on_the_results": {"notes": ["Every transition is moved up by 1.48 eV, which makes the least direct gap 2.09 eV, as in HSE06. The band gap in HSE06 is 1.90 eV, and without phonons nothing is absorbed between the two.", "The transition across r²SCAN's least direct gap, at a point near k = (0.32, 0.07, 1.09), is weak: its Kane energy 2|p|²/m is 0.10 eV, as a mean over polarisations (0.12 across c and 0.07 along c). No transition at that point up to 3.0 eV higher has a mean Kane energy of 1 eV. But absorption is strong just above that gap, so the transition across the least direct gap doesn't describe the edge.", "Up to 9 eV, the mean ε₂, smoothed, has peaks of 8.6 at 2.2 eV, 3.3 at 5.0 eV and 6.8 at 7.4 eV.", "Light of 589 nm lies above the direct gap, so the index there is the real part of a complex one, which we haven't tested and which can change fast with the wavelength. The mean index doesn't rise from 656 nm to 486, where it is 2.87 and 1.49, so it has no Abbe number.", "Sunlight (AM1.5G) offers 16.9 mA/cm² above the band gap of 1.90 eV, of which a film 500 nm thick on a mirror, with no reflection at its front, absorbs 6.4 by direct transitions. With only the radiative loss of a perfect absorber with that gap, a film's efficiency would be 9.3%. That is as uncertain as the absorption near the edge.", "The shift exceeds the gap that it corrects, so the strength of the absorption near the edge is uncertain. Where that absorption is strong, the index is uncertain too, even at long wavelengths. In a magnet one shift for all transitions is crude, and those within an ion's own shell, which colour many such crystals, are missing. r²SCAN misplaces the f levels of La, so the transitions from or to them are unreliable.", "HSE06 can hold up moments and open a false gap in a compound of a 4d or 5d metal that is really a metal, as many ruthenates and molybdates are.", "The remaining notes are on the crystal's structure and ground state.", "The crystal lies 7 meV per atom above another structure of this formula, one from our own calculations in space group P2_1/c.", "Without a U, the gap in r²SCAN of a compound with moments on an open d shell can be several times too narrow.", "The ground state leaves out spin–orbit coupling, which is strong on Ru, and can change or remove the moments, and with them the order and any gap."]}, "run_times": {"this_property": ["HSE06 single point with band energies (10 atoms, 4×4×4 k-mesh, bands at 2 k-points, spin-polarised): 29 s on 16 vCPUs (AMD EPYC).", "r²SCAN single point with independent-particle optics, 2 runs (10 atoms, 8×8×8 k-mesh, spin-polarised): 23 s (1 k-point for the optics, 43 empty bands) and 2.5 min (58 empty bands) on 16 vCPUs (AMD EPYC).", "Together these used 54 vCPU-minutes."]}}